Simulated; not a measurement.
{"formula": "Sc8PSe3S3", "space_group": "R-3m", "property": "electric field gradients and quadrupole couplings", "method": {"name": "r²SCAN", "program": "dft", "known_error": "In our tests on 74 crystals, 83 quadrupole couplings of various elements lay typically 10% from the measured ones, and within 25% four times in five, though small ones can be far off."}, "notes": ["The gradients are for atoms at rest. Vzz is the tensor's principal value of largest size. A coupling is the size of eQVzz/h, for the isotope's tabulated quadrupole moment Q (Stone, IAEA, INDC(NDS)-0833, 2021). A site's number counts its element's sites in the structure's order."], "caution": "Some of these results are doubtful; see the notes after them.", "structure": {"cell": {"a": 7.458, "c": 18.552}, "sites": [["Sc", "6c", 0, 0, 0.2599], ["Sc", "18h", 0.1656, 0.8344, 0.0759], ["P", "3a", 0, 0, 0], ["Se", "9d", 0.5, 0, 0.5], ["S", "9e", 0.5, 0, 0]], "relaxed_in": "r²SCAN", "starting_structure": "a calculated one from the Alexandria database"}, "values": {"sites": {"Sc1": {"Vzz_1e21_V_per_m2": 0.19, "asymmetry": 0.0, "Vzz_axis": "along c", "isotope": "45Sc", "quadrupole_coupling_size_MHz": 1.02, "highest_NQR_line_MHz": 0.218}, "Sc2": {"Vzz_1e21_V_per_m2": -0.97, "asymmetry": 0.01, "Vzz_axis": "at 12° to its shortest bond (to P)", "isotope": "45Sc", "quadrupole_coupling_size_MHz": 5.17, "highest_NQR_line_MHz": 1.11}, "P": {"Vzz_1e21_V_per_m2": -0.24, "asymmetry": 0.0}, "Se": {"Vzz_1e21_V_per_m2": -2.6, "asymmetry": 0.36}, "S": {"Vzz_1e21_V_per_m2": 0.54, "asymmetry": 0.25, "isotope": "33S", "quadrupole_coupling_size_MHz": 0.914, "highest_NQR_line_MHz": 0.462}}}, "ground_state": {"method": "r²SCAN", "program": "dft", "energy_above_hull_meV_per_atom": 39, "magnetic_order": "none"}, "notes_on_the_results": {"notes": ["At Sc1, a coarser mesh of k-points changes the gradient by 9%.", "At P, Se and S, a coarser mesh of k-points may change the gradient by up to a quarter, or by 0.04 × 10²¹ V/m² where it is small."]}, "run_times": {"this_property": ["r²SCAN single point with electric field gradients, 2 runs (15 atoms): 5 s (7×7×7 k-mesh) and 11 s (9×9×9 k-mesh) on 16 vCPUs (AMD EPYC)."]}}